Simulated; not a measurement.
{"formula": "RbAgMoBr6", "space_group": "C2/c", "property": "Bader charges", "method": {"name": "r²SCAN+U+rVV10 (U = 2.7 eV on Mo), with Bader's analysis of the density", "program": "our DFT code", "known_error": "In our tests on over 100 crystals, our DFT code's and VASP's mean charges of an element differed by 0.01 e in the median, and by about 0.3 e at most, in perchlorates, where our DFT code's match a calculation with all the electrons."}, "notes": ["Sites are numbered by element in the order of the structure's list, and are given only where an element's atoms differ by 0.05 e or more.", "A Bader charge is not an oxidation state: in a salt it's usually smaller, and in an alloy it also counts how the atoms share the space.", "Our own script averages the atoms' charges, and gives any maximum of the density on a bond between two like atoms of a non-metal or metalloid to those atoms.", "The remaining notes are on the crystal's structure and ground state.", "r²SCAN+U+rVV10 can choose the wrong magnetic order, or give one to a crystal that really has none."], "caution": "The crystal's structure or ground state is in some doubt; see the notes after the results.", "structure": {"cell": {"a": 7.083, "b": 11.563, "c": 15.138, "beta": 92.18}, "sites": [["Rb", "4a", 0, 0, 0], ["Ag", "4e", 0, 0.3187, 0.25], ["Mo", "4e", 0, 0.6552, 0.25], ["Br", "8f", 0.1324, 0.4861, 0.3525], ["Br", "8f", 0.1586, 0.2003, 0.8599], ["Br", "8f", 0.1922, 0.1597, 0.3402]], "relaxed_in": "r²SCAN+U+rVV10 (U = 2.7 eV on Mo)", "starting_structure": "a calculated one from the Alexandria database"}, "values": {"mean_charges_e": {"Rb": 0.87, "Ag": 0.68, "Mo": 1.57, "Br": -0.52}, "charges_of_unlike_sites_e": {"Br1": -0.49, "Br2": -0.6, "Br3": -0.48}, "mean_basin_volumes_Å3": {"Rb": 29.4, "Ag": 18.0, "Mo": 15.2, "Br": 37.6}}, "ground_state": {"method": "r²SCAN+U+rVV10", "program": "our DFT code", "energy_above_hull_meV_per_atom": 73, "magnetic_order": "antiferromagnetic"}, "notes_on_the_results": {"notes": ["The basins leave out 7% of the cell, where the density is under 0.001 electrons per bohr³.", "The remaining notes are on the crystal's structure and ground state.", "The crystal's relaxation began in space group P-31c with 18 atoms in the primitive cell, and didn't keep that symmetry.", "Against the structure on which the magnetic orders were first compared, the lowest one's relaxation strains the crystal by up to 3.9% and shifts atoms by up to 0.29 Å.", "The gap in r²SCAN+U+rVV10 may be too narrow, but a U on Mo or W can also open a gap in a crystal that is really a metal."]}, "run_times": {"this_property": ["Our DFT code, r²SCAN+U+rVV10 single point with Bader charges (36 atoms, 128 k-points, spin-polarised): 3.5 min on 32 vCPUs (Intel Xeon)."]}}